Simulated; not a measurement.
{"property": "adsorption energy", "adsorbate": "AlMe2(OiPr)", "adsorbate_name": "isopropoxodimethylaluminium", "adsorbate_formula": "C5H13AlO", "surface": "bare bixbyite Y₂O₃(111)", "series": ["Adsorption of compounds of Al on bare bixbyite Y₂O₃(111), changing the ligands", "Adsorption of AlMe2(OiPr) on bare oxides, changing the oxide", "Adsorption of AlMe2(OiPr) on bixbyite Y₂O₃(111), changing how the surface is ended"], "definition": "The energy of the slab with one adsorbate, less those of the relaxed clean slab and the free adsorbate, so that a negative one means binding. It has no zero-point, thermal or spin–orbit term.", "method": "Plane-wave PAW DFT, with a dipole correction and Gaussian smearing of 0.01 eV, extrapolated to none. r²SCAN+rVV10 relaxed the slabs at a cutoff of 570 eV with the Γ point. rev-vdW-DF2, RPBE-D3, HSE06-D3 and ωB97M-V are self-consistent single points on those structures, at 510 eV (570 for ωB97M-V). D3 is the dftd3 library's, with zero damping for RPBE and Becke–Johnson damping for HSE06. The free adsorbate is in a box, at Γ, relaxed from a conformer that the learned potential OrbMol chose. The DFT code's cutoffs are the middle of a smooth edge, and its single points have its search for lower electronic states. The slab's runs have no spin, and that with the adsorbate was tested for a magnetic state.", "slab": "The slab was cut from the bulk crystal, with 3 trilayers, of which the lowest is held. Its back is bare and relaxed. Its cell has 72 O and 48 Y, and one adsorbate on one side, which is 0.52 per nm².", "search": "The learned potential PET-MAD with D3 and another learned potential proposed poses from 240 starts and 48 further moves. DFT took a few steps in 10 trials, and went on to relax 4. The search was for the whole molecule, and didn't look for its reactions, whose products may lie much lower. Starts were put in contact, so a barrier may lie between the gas and a structure here.", "known_errors": "Against 25 measured energies of small molecules on bare MgO, TiO₂ and ZnO, r²SCAN+rVV10 passed our check. It missed them by 0.12 eV on average (20% of their mean), always binding too strongly, and changes between like cases by 0.08 eV (23%). The other methods' errors in the energies were 9% in rev-vdW-DF2, 17% in RPBE-D3, 24% in HSE06-D3 and 19% in ωB97M-V. None of those adsorbates had Al, so this case counts as unchecked. In 76 adsorptions of molecules on silicon and, less often, its oxide and nitride, mostly weak ones, the mean differences from our values corrected to CCSD(T) were 8% (0.05 eV) for r²SCAN+rVV10, 10% for rev-vdW-DF2, 12% for ωB97M-V, 15% for RPBE-D3 and 17% for HSE06-D3. In 70 random cases, two searches that were at least as thorough as this one differed by over 0.05 eV in five (by up to 1.2 eV, or about 50%), and in a sixth only one of them found a minimum with the molecule whole. So a lower structure is missed in a few per cent or more. In 25 cases, 1.3 to 2 times the area moved the energy by 0.02 eV on average (1%), and 0.19 at most. In 27 cases on nine crystalline faces, a slab half as thick again moved it by 0.01 eV on average (1%) and 0.08 at most, but on rutile TiO₂(110) the thickness moved it by up to 0.3 eV (12%).", "notes": ["The energies count from a single molecule, but its vapour can be largely dimers or larger clusters, from which it would bind less strongly."], "adsorption_energy_eV": {"r²SCAN+rVV10": -3.78, "rev-vdW-DF2": -3.33, "RPBE-D3": -3.27, "HSE06-D3": -4.0, "ωB97M-V": -3.86}, "agreement": "The 5 functionals agree on the sign. They span 0.73 eV, or 19% of r²SCAN+rVV10's value.", "log10_of_the_desorption_rate_per_s": {"about": "Only an estimate, which takes the binding energy for the barrier. Its prefactor of 1e16 per second is assumed, and could be off by two or three powers of ten. Each 0.1 eV of error in the energy is about another, and r²SCAN+rVV10 mostly binds too strongly, so the true rate is probably higher, and may lie outside the range. A reaction may come first.", "150 °C": {"r²SCAN+rVV10": -29, "range_over_the_functionals": [-32, -23]}, "300 °C": {"r²SCAN+rVV10": -17, "range_over_the_functionals": [-19, -13]}}, "in_r²SCAN+rVV10": {"geometry": {"about": "A bond here is a distance within 0.4 Å of the sum of two covalent radii, or 0.3 Å with H.", "binding": "Its O is bonded to 1 Y of the surface; its Al is bonded to 1 O of the surface; 1 of its C is bonded to 1 Y of the surface.", "bonds_to_the_surface": {"adsorbate O (which had bonds to 1 C and 1 Al) to surface Y (which had bonds to 5 O)": {"ang": [2.38], "bond_index_ICOBI": [0.33]}, "adsorbate Al (which had bonds to 2 C and 1 O) to surface O (which had bonds to 3 Y)": {"ang": [1.78], "bond_index_ICOBI": [0.58]}, "adsorbate C (which had bonds to 1 Al and 3 H) to surface Y (which had bonds to 5 O)": {"ang": [2.81], "bond_index_ICOBI": [0.13]}}, "height_of_its_lowest_O_over_the_outermost_O_ang": 1.18, "its_most_changed_bonds_free_and_adsorbed_ang": {"Al–O": [[1.698, 1.827]], "Al–C": [[1.94, 2.026], [1.949, 1.956]], "C–H": [[1.091, 1.104], [1.092, 1.102], [1.094, 1.101], [1.091, 1.096]]}, "largest_move_in_the_slab_but_for_H_ang": {"O": 0.16}, "shortest_distance_to_its_periodic_images_ang": 8.32}, "parts_of_the_energy_eV": {"straining_the_slab": 0.41, "straining_the_adsorbate": 0.86, "joining_the_two_in_those_shapes": -5.05}, "rVV10's_term_within_the_whole_eV": -0.55, "bader_charges_e": {"net_on_the_adsorbate's_atoms": -0.01, "at_its_closest_bonds_before_and_after": {"adsorbate O (which had bonds to 1 C and 1 Al)": [-1.43, -1.4], "adsorbate Al (which had bonds to 2 C and 1 O)": [2.4, 2.47], "surface O (which had bonds to 3 Y)": [-1.46, -1.59], "adsorbate C (which had bonds to 1 Al and 3 H)": [-0.76, -0.71]}}, "dipole_of_the_free_adsorbate_debye": 0.88, "shift_of_the_vacuum_level_on_adsorption_eV": 0.03, "other_relaxed_structures": [{"binding": "Its O is bonded to 1 Y of the surface; its Al is bonded to 1 O of the surface; 1 of its C is bonded to 1 Y of the surface.", "closest_bonds": ["adsorbate O (which had bonds to 1 C and 1 Al) to surface Y (which had bonds to 5 O), 2.36 Å", "adsorbate Al (which had bonds to 2 C and 1 O) to surface O (which had bonds to 3 Y), 1.78 Å"], "energy_from_the_same_zero_eV": -3.73}, {"binding": "Its O is bonded to 1 Y of the surface; its Al is bonded to 1 O of the surface.", "closest_bonds": ["adsorbate O (which had bonds to 1 C and 1 Al) to surface Y (which had bonds to 5 O), 2.32 Å", "adsorbate Al (which had bonds to 2 C and 1 O) to surface O (which had bonds to 3 Y), 1.79 Å"], "energy_from_the_same_zero_eV": -3.58}], "structure": {"about": "In Å, from the slab's nearest atom, with z along the outward normal.", "cell_ang": [[14.966, 0.0, 0.0], [-7.483, 12.961, 0.0], [0.0, 0.0, 32.0]], "adsorbate": ["Al 0.17 0.46 1.71", "C -1.23 1.89 2.00", "H -2.27 1.54 1.95", "H -1.13 2.81 1.40", "H -1.12 2.24 3.04", "C 0.20 -1.00 3.02", "H -0.80 -1.44 3.11", "H 0.49 -0.69 4.03", "H 0.86 -1.81 2.72", "C 3.65 2.39 2.54", "C 2.87 1.09 2.44", "C 3.76 -0.08 2.04", "O 1.82 1.23 1.50", "H 4.43 2.34 3.31", "H 2.98 3.21 2.79", "H 4.14 2.61 1.59", "H 2.44 0.86 3.43", "H 3.18 -1.01 2.01", "H 4.17 0.11 1.03", "H 4.60 -0.21 2.72"], "nearest_atoms_of_the_slab": ["O 0.00 0.00 0.00", "Y 1.84 1.20 -0.88", "Y -1.73 1.30 -0.70", "O 6.10 3.46 -0.15", "O 3.79 2.19 -1.12", "O 0.13 2.69 -1.09", "Y 5.95 1.39 -0.73", "O -3.50 0.07 -0.16", "O 5.48 -0.76 -1.34", "Y 3.95 -2.27 -0.55", "O 2.10 -3.07 0.32", "Y 4.28 4.39 -0.95", "O 2.40 -0.87 -1.46", "Y 0.23 4.93 -0.93", "O -1.49 -2.80 -0.01", "O -3.31 2.70 -1.34", "Y 0.48 -2.09 -0.76", "Y -5.21 1.47 -0.50", "O 5.90 -3.19 0.01", "O 7.85 0.38 -0.13", "Y -3.85 4.79 -0.55"]}}, "orbital_levels_from_the_vacuum_eV": {"about": "A thin slab's edges differ from a thick crystal's, and may be those of either face. An empty level within 1.2 eV of the vacuum is left out.", "r²SCAN+rVV10": {"clean_slab_over_the_whole_zone": {"highest_filled": -5.7, "lowest_empty": -2.19}, "free_adsorbate": {"highest_filled": -6.43}, "with_the_adsorbate_on_the_mesh": {"highest_filled": -5.73, "lowest_empty": -2.17, "shares_of_those_on_the_adsorbate": [0.0, 0.02]}}, "HSE06": {"clean_slab_over_the_whole_zone": {"highest_filled": -6.37, "lowest_empty": -1.99}, "free_adsorbate": {"highest_filled": -7.13}, "with_the_adsorbate_on_the_mesh": {"highest_filled": -6.41, "lowest_empty": -1.98, "shares_of_those_on_the_adsorbate": [0.0, 0.02]}}}, "runs_below": "They are those on the slab with its adsorbate, and any that ran out of memory. The references' had like inputs, and are left out with their warnings. The first steps were stopped after six on purpose, which the DFT code can call a failure.", "run_times": ["run in the DFT code that needed more memory, 2 runs: 39 to 359 s each on 8 vCPUs (AMD EPYC).", "relaxations with a learned potential, and not DFT (140 atoms): 40 s on one shared H100.", "search for poses with the learned potential PET-MAD-S 1.6.0 and D3 (140 atoms): 1,852 s on 16 vCPUs (AMD EPYC).", "r²SCAN+rVV10 first steps from several poses in the DFT code, 3 runs (140 atoms): 397 to 1,172 s each on 8 vCPUs (AMD EPYC, Intel Xeon).", "r²SCAN+rVV10 relaxation, 3 runs (140 atoms): 47 to 732 s each on 8 vCPUs (AMD EPYC, Intel Xeon).", "r²SCAN+rVV10 single point, 3 runs (140 atoms): 271 to 945 s each on 16 vCPUs (Intel Xeon).", "rev-vdW-DF2 and RPBE single points (140 atoms): 87 s on 8 vCPUs (AMD EPYC).", "HSE06 single point (140 atoms): 904 s on 8 vCPUs (AMD EPYC).", "ωB97M-V single point (140 atoms): 3,118 s on 16 vCPUs (Intel Xeon)."]}